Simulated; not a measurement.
{"formula": "Tl4UO5", "space_group": "I4/m", "property": "spin–orbit splittings at the band edges", "method": {"name": "r²SCAN with spin–orbit coupling", "program": "dft", "known_error": "In our tests on 11 semiconductors with no atom heavier than tellurium, r²SCAN's split-off energies were typically 5% under the measured ones (in Carrier and Wei, arXiv:cond-mat/0403409), while its gaps are usually too narrow, and its spin splittings have had only one test against measurement (Sakano et al., arXiv:1205.3005)."}, "notes": ["The bands, and so the gap, were made self-consistent with spin–orbit coupling, with no atom moved.", "The crystal has an inversion, which with time reversal keeps every level twofold, so no band's spins are split.", "Coordinates of k are in the reciprocal axes of the conventional cell.", "The remaining notes are on the crystal's structure and ground state.", "Where empty 5f levels set the gap, that in r²SCAN can be far narrower than a hybrid functional's, and we haven't tested it against measurement.", "With spin–orbit coupling a gap in r²SCAN is usually too narrow, so it needn't be nearer the real one than the gap without."], "values": {"r²SCAN_gap_without_the_coupling_eV": 1.44, "r²SCAN_gap_with_the_coupling_eV": 1.2, "valence_top_at": "zone-boundary point k = (0.5, 0.5, 0)", "conduction_bottom_at": "near k = (0, 0, 0.56)", "valence_spin_splitting_meV": 0, "valence_spin_splitting_coefficient_α_eV_Å": 0, "conduction_spin_splitting_meV": 0, "conduction_spin_splitting_coefficient_α_eV_Å": 0}, "structure": {"cell": {"a": 9.481, "c": 4.376}, "sites": [["Tl", "8h", 0.1939, 0.4053, 0], ["U", "2a", 0, 0, 0], ["O", "2b", 0, 0, 0.5], ["O", "8h", 0.1441, 0.8387, 0]], "relaxed_in": "r²SCAN", "starting_structure": "a guess, made by putting other elements into another crystal's structure, and relaxing or resizing it with learned potentials"}, "ground_state": {"method": "r²SCAN", "program": "dft", "energy_above_hull_meV_per_atom": 0, "magnetic_order": "none"}, "notes_on_the_results": {"notes": ["Without the coupling, neither edge is a threefold level that lies clear of the other bands, so no split-off energy is given."]}, "run_times": {"this_property": ["r²SCAN+SOC single point with band energies (10 atoms, 48 k-points, with a search for the band edges over many further k-points): 5 s on 16 vCPUs (AMD EPYC)."]}}